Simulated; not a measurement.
{"formula": "AlMo4S8", "space_group": "R3m", "property": "orbital make-up of the electronic states", "method": {"name": "r²SCAN, with Löwdin's projections of the states", "program": "our DFT code", "known_error": "In our tests on 61 crystals, our DFT code and VASP agreed within 0.05 eV on a centre and 1 point on a share nine times in ten, but another choice of orbitals often changes a share by 10 to 60% of itself, and typically moves a centre by 0.1 eV, or by 0.3 for an early metal's d and 0.7 for a metal's p."}, "notes": ["Our DFT code projects the states on free atoms' orbitals, made orthogonal by Löwdin's method, and our own script averages over energy, so counts and shares are approximate.", "A shell's centre is the mean energy of the middle 80% of its filled states, over all its element's atoms, and its marks are the means around their 10% and 90% points. Its count includes its share of the bonds, so a formally empty shell has one too.", "Energies are from the valence-band top, and states are counted down to −17 eV. A shell may have gaps between its marks, so its centre is a mean and needn't be a level. Weight in a distant band can pull a mark far out, and the centre too.", "The shares of the highest filled and the lowest empty state are means over any states that are degenerate with them. Those within 0.3 eV can differ, since a flatter band nearby can outweigh that state.", "The rest of the states lies in shells that aren't named, such as most elements' outer s, or in no orbital, as between the atoms. Most metals' empty p shells aren't projected on, so their neighbours' counts and shares take in part of that weight.", "The remaining notes are on the crystal's structure and ground state.", "r²SCAN can choose the wrong magnetic order, or give one to a crystal that really has none."], "caution": "The crystal's structure or ground state is in some doubt; see the notes after the results.", "values": {"filled_shells": {"Al 3p": {"electrons_per_atom": 1.6, "centre_eV": null, "lower_mark_eV": null, "upper_mark_eV": -2.3}, "Mo 4d": {"electrons_per_atom": 5.1, "centre_eV": -2.89, "lower_mark_eV": null, "upper_mark_eV": -0.3}, "S 3p": {"electrons_per_atom": 4.4, "centre_eV": -3.73, "lower_mark_eV": -5.9, "upper_mark_eV": -1.8}}, "shares_within_0.3_eV_of_the_valence_band_top_percent": {"Mo 4d": 79, "S 3p": 16, "the rest": 5}, "shares_within_0.3_eV_of_the_conduction_band_bottom_percent": {"Mo 4d": 81, "S 3p": 14, "Al 3p": 1, "the rest": 5}, "shares_of_the_highest_filled_state_percent": {"Mo 4d": 79, "S 3p": 19, "the rest": 2}, "shares_of_the_lowest_empty_state_percent": {"Mo 4d": 79, "S 3p": 11, "Al 3p": 3, "the rest": 6}, "other_spins_edge_below_the_valence_band_top_eV": 0.09, "other_spins_edge_above_the_conduction_band_bottom_eV": 1.05, "top_and_bottom_have_opposite_spins": false}, "structure": {"cell": {"a": 6.96, "c": 16.756}, "sites": [["Al", "3a", 0, 0, 0], ["Mo", "3a", 0, 0, 0.403], ["Mo", "9b", 0.1959, 0.8041, 0.2011], ["S", "3a", 0, 0, 0.1354], ["S", "3a", 0, 0, 0.6322], ["S", "9b", 0.179, 0.821, 0.9575], ["S", "9b", 0.1793, 0.8207, 0.4582]], "relaxed_in": "r²SCAN", "starting_structure": "a measured one from the Crystallography Open Database"}, "ground_state": {"method": "r²SCAN", "program": "our DFT code", "energy_above_hull_meV_per_atom": 0, "magnetic_order": "ferromagnetic", "kind_of_order_is_decided_in_this_method": false}, "notes_on_the_results": {"notes": ["Part of Al 3p lies far down, among the s bands, which pull its lower mark down to −13.8 eV, and can pull its centre too, which comes out at −7.63 eV, so neither is given as a value.", "Part of Mo 4d lies far down, among the s bands, which pull its lower mark down to −7.7 eV, so that isn't given as a value.", "The remaining notes are on the crystal's structure and ground state.", "The magnetic order is undecided, since the lowest states are too close to rank with confidence.", "The gap depends on the order: in r²SCAN and on the same k-points, another state, with opposed spins and no net moment, has a gap that is 0.11 eV wider.", "In r²SCAN, a gap as narrow as this crystal's is often half the real one, or less."]}, "run_times": {"this_property": ["Our DFT code, r²SCAN single point with density of states (13 atoms, 5×5×5 k-mesh, 10×10×10 k-mesh for the density of states, spin-polarised): 49 s on 16 vCPUs (AMD EPYC)."]}}